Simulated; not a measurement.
{"formula": "C10H24BrN2NaO5", "space_group": "C2", "property": "electronic permittivity and Born charges", "method": {"name": "HSE06 perturbation theory, with the ions held, on the structure from r²SCAN+rVV10", "program": "dft", "known_error": "In our tests of HSE06 on 19 crystals without moments, the electronic permittivity was typically 2% from the measured one, and at worst 35% too low, but no tested crystal was molecular or hydrogen-bonded."}, "notes": ["The indices and the reflectance, at normal incidence, hold well below the gap and above the vibrations, and the polarisability is by Clausius and Mossotti's relation. A single permittivity is a mean over directions, and the single index and the reflectance follow from the mean electronic permittivity. The principal indices are listed lowest first, and the birefringence is their spread.", "Tensors have x along a and y in the plane of a and b, and a Born tensor is that of the atom at its site's listed position, with a row for each direction of the field. An element's sites are numbered in the structure's order.", "The structure's stability wasn't tested in HSE06.", "The remaining notes are on the crystal's structure and ground state.", "The gap in r²SCAN+rVV10 is typically 20 to 30% too narrow, by our tests."], "values": {"electronic_permittivity": 2.45, "refractive_index": 1.57, "principal_refractive_indices": [1.543, 1.572, 1.584], "birefringence": 0.041, "reflectance_below_the_gap": 0.049, "electronic_polarisability_Å3_per_formula_unit": 28.1, "electronic_permittivity_tensor": [[2.42, 0, 0.04], [0, 2.51, 0], [0.04, 0, 2.44]], "born_charges_e": [{"site": "Na", "mean": 1.2, "tensor": [[1.21, 0, 0.04], [0, 1.15, 0], [-0.09, 0, 1.26]]}, {"site": "C1", "mean": 0.18, "tensor": [[0.42, -0.02, 0.22], [-0.06, -0.06, 0.02], [0.25, 0.04, 0.18]]}, {"site": "C2", "mean": 0.14, "tensor": [[-0.13, 0.03, -0.16], [-0.13, 0.49, 0.2], [-0.23, 0.3, 0.05]]}, {"site": "C3", "mean": 0.17, "tensor": [[-0.05, -0.03, 0.05], [-0.11, 0.41, -0.23], [0.05, -0.22, 0.15]]}, {"site": "C4", "mean": 0.14, "tensor": [[0.34, 0.03, -0.23], [0.04, -0.06, -0.01], [-0.29, -0.01, 0.14]]}, {"site": "C5", "mean": 1.62, "tensor": [[1.71, -0.71, 0.3], [-0.77, 1.8, 0.82], [0.23, 0.97, 1.35]]}, {"site": "O1", "mean": -1.15, "tensor": [[-1.26, 0, 0.05], [0, -0.85, 0], [-0.3, 0, -1.35]]}, {"site": "O2", "mean": -1.33, "tensor": [[-1.73, -0.33, -0.26], [-0.65, -1.29, 0], [0.02, 0.23, -0.98]]}, {"site": "O3", "mean": -1.4, "tensor": [[-1.12, 0.26, 0.03], [0.07, -1.67, -0.78], [-0.12, -0.73, -1.41]]}, {"site": "N", "mean": -0.52, "tensor": [[-0.57, 0.01, -0.06], [0.03, -0.52, -0.02], [-0.05, -0.05, -0.49]]}, {"site": "H1", "mean": 0.1, "tensor": [[0.04, -0.06, -0.01], [0, 0.05, -0.09], [0, -0.09, 0.2]]}, {"site": "H2", "mean": 0.15, "tensor": [[0.24, 0.15, -0.06], [0.08, 0.09, 0], [-0.02, -0.01, 0.13]]}, {"site": "H3", "mean": 0.08, "tensor": [[0.12, -0.01, -0.04], [0, 0.02, -0.03], [0.01, -0.07, 0.09]]}, {"site": "H4", "mean": 0.59, "tensor": [[0.76, -0.23, 0.17], [-0.34, 0.4, -0.18], [0.36, -0.23, 0.6]]}, {"site": "H5", "mean": 0.06, "tensor": [[0.13, 0.01, 0.02], [0.01, 0, -0.06], [0, -0.01, 0.06]]}, {"site": "H6", "mean": 0.12, "tensor": [[0.08, 0.06, -0.08], [0.03, 0.2, -0.06], [-0.06, -0.04, 0.09]]}, {"site": "H7", "mean": 0.09, "tensor": [[0.1, -0.05, -0.05], [-0.01, 0.09, 0], [-0.04, -0.02, 0.08]]}, {"site": "H8", "mean": 0.03, "tensor": [[-0.02, 0, 0.12], [0.01, 0.11, 0.01], [0.04, 0.01, 0.01]]}, {"site": "H9", "mean": 0.09, "tensor": [[0.11, 0.04, 0.07], [0, 0.08, 0], [0.04, -0.02, 0.07]]}, {"site": "H10", "mean": 0.12, "tensor": [[0.08, -0.05, 0.09], [-0.03, 0.18, -0.05], [0.05, -0.03, 0.09]]}, {"site": "H11", "mean": 0.1, "tensor": [[0.03, -0.03, -0.04], [0.06, 0.16, 0.05], [-0.06, 0.04, 0.11]]}, {"site": "H12", "mean": 0.09, "tensor": [[0.02, 0.01, -0.08], [0.01, 0.13, -0.05], [0, -0.04, 0.14]]}, {"site": "Br", "mean": -1.26, "tensor": [[-1.05, 0, -0.03], [0, -1.47, 0], [0.01, 0, -1.24]]}]}, "structure": {"cell": {"a": 8.939, "b": 6.441, "c": 12.957, "beta": 104.75}, "sites": [["Na", "2a", 0, 0.0001, 0], ["C", "4c", 0.0826, 0.5277, 0.3559], ["C", "4c", 0.0776, 0.7439, 0.7795], ["C", "4c", 0.115, 0.3606, 0.7835], ["C", "4c", 0.1886, 0.5663, 0.6459], ["C", "4c", 0.226, 0.7986, 0.8641], ["O", "2a", 0, 0.6392, 0], ["O", "4c", 0.1549, 0.1922, 0.1282], ["O", "4c", 0.2119, 0.9559, 0.9181], ["N", "4c", 0.0776, 0.5498, 0.7147], ["H", "4c", -0.0138, 0.7247, 0.8205], ["H", "4c", 0.0339, 0.3483, 0.833], ["H", "4c", 0.0477, 0.871, 0.7219], ["H", "4c", 0.092, 0.5506, 0.0206], ["H", "4c", 0.1025, 0.2277, 0.73], ["H", "4c", 0.0858, 0.3892, 0.4048], ["H", "4c", 0.1092, 0.6662, 0.4054], ["H", "4c", 0.1627, 0.5126, 0.3056], ["H", "4c", 0.1776, 0.4252, 0.5982], ["H", "4c", 0.1572, 0.7022, 0.5948], ["H", "4c", 0.2325, 0.3742, 0.8324], ["H", "4c", 0.1957, 0.0818, 0.3022], ["Br", "2b", 0, 0.046, 0.5]], "relaxed_in": "r²SCAN+rVV10", "starting_structure": "a measured one from the Crystallography Open Database"}, "ground_state": {"method": "r²SCAN+rVV10", "program": "dft", "energy_above_hull_meV_per_atom": 121, "magnetic_order": "none"}, "notes_on_the_results": {"notes": ["Light that passes straight through the layers has indices of 1.554 and 1.584, which differ by 0.030.", "The remaining notes are on the crystal's structure and ground state.", "Its volume ends 6% smaller than in the measured structure from which it began. The calculation leaves out thermal and zero-point expansion."]}, "run_times": {"this_property": ["HSE06 single point (43 atoms, 9 k-points): 15 s on 16 vCPUs (AMD EPYC).", "HSE06 DFPT permittivity and Born charges with their ground state (43 atoms, 9 k-points, further k-points of its own for the field's response): 69 s on 16 vCPUs (AMD EPYC).", "Together these used 22 vCPU-minutes."]}}